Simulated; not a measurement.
{"property": "adsorption energy", "adsorbate": "iPrOH", "adsorbate_name": "isopropanol", "adsorbate_formula": "C3H8O", "surface": "bare rutile SnO₂(110)", "series": ["Adsorption of water and the alcohols, ROH, on bare rutile SnO₂(110), changing the group R", "Adsorption of iPrOH on bare oxides, changing the oxide", "Adsorption of iPrOH on the bare (110) faces of rutile oxides, changing the metal", "Adsorption of iPrOH on rutile SnO₂(110), changing how the surface is ended"], "definition": "The energy of the slab with one adsorbate, less those of the relaxed clean slab and the free adsorbate, so that a negative one means binding. It has no zero-point, thermal or spin–orbit term.", "method": "Plane-wave PAW DFT in our DFT code, with a dipole correction and Gaussian smearing of 0.01 eV, extrapolated to none. r²SCAN+rVV10 relaxed the slabs at a cutoff of 570 eV with the Γ point. rev-vdW-DF2, RPBE-D3, HSE06-D3 and ωB97M-V are self-consistent single points on those structures, at 510 eV (570 for ωB97M-V). D3 is the dftd3 library's, with zero damping for RPBE and Becke–Johnson damping for HSE06. VASP 6.6.1 repeated the main single points at 600 eV, from two starts of the spins and with a free moment. The free adsorbate is in a box, at Γ, relaxed from a conformer that the learned potential OrbMol chose. Our DFT code's cutoffs are the middle of a smooth edge, and its single points have its search for lower electronic states. The slab's runs have no spin, and that with the adsorbate was tested for a magnetic state.", "slab": "The slab was cut from the bulk crystal, with 4 trilayers, of which the lowest 2 are held. Its back is bare and relaxed. Its cell has 96 O and 48 Sn, and one adsorbate on one side, which is 0.78 per nm².", "search": "The learned potential PET-MAD with D3 and another learned potential proposed poses from 240 starts and 48 further moves. DFT took a few steps in 10 trials, and went on to relax 4. The search was for the whole molecule, and didn't look for its reactions, whose products may lie much lower. Starts were put in contact, so a barrier may lie between the gas and a structure here.", "known_errors": "Against 25 measured energies of small molecules on bare MgO, TiO₂ and ZnO, r²SCAN+rVV10 passed our check. It missed them by 0.12 eV on average (20% of their mean), always binding too strongly, and changes between like cases by 0.08 eV (23%). The other methods' errors in the energies were 9% in rev-vdW-DF2, 17% in RPBE-D3, 24% in HSE06-D3 and 19% in ωB97M-V. In 76 adsorptions of molecules on silicon and, less often, its oxide and nitride, mostly weak ones, the mean differences from our values corrected to CCSD(T) were 8% (0.05 eV) for r²SCAN+rVV10, 10% for rev-vdW-DF2, 12% for ωB97M-V, 15% for RPBE-D3 and 17% for HSE06-D3. In 70 random cases, two searches that were at least as thorough as this one differed by over 0.05 eV in five (by up to 1.2 eV, or about 50%), and in a sixth only one of them found a minimum with the molecule whole. So a lower structure is missed in a few per cent or more. In 25 cases, 1.3 to 2 times the area moved the energy by 0.02 eV on average (1%), and 0.19 at most. In 27 cases on nine crystalline faces, a slab half as thick again moved it by 0.01 eV on average (1%) and 0.08 at most, but on rutile TiO₂(110) the thickness moved it by up to 0.3 eV (12%).", "notes": ["Binding on this face changes with the number of layers. On the bare slab, split water is bound about 0.1 eV (6%) more weakly than with five or six."], "adsorption_energy_eV": {"r²SCAN+rVV10": -2.11, "rev-vdW-DF2": -1.81, "RPBE-D3": -1.58, "HSE06-D3": -2.06, "ωB97M-V": -2.14, "r²SCAN+rVV10 in VASP": -2.12}, "agreement": "The 5 functionals agree on the sign. They span 0.56 eV, or 27% of r²SCAN+rVV10's value.", "log10_of_the_desorption_rate_per_s": {"about": "Only an estimate, which takes the binding energy for the barrier. Its prefactor of 1e16 per second is assumed, and could be off by two or three powers of ten. Each 0.1 eV of error in the energy is about another, and r²SCAN+rVV10 mostly binds too strongly, so the true rate is probably higher, and may lie outside the range. A reaction may come first.", "150 °C": {"r²SCAN+rVV10": -9, "range_over_the_functionals": [-9, -3]}, "300 °C": {"r²SCAN+rVV10": -3, "range_over_the_functionals": [-3, 2]}}, "in_r²SCAN+rVV10": {"geometry": {"about": "A bond here is a distance within 0.4 Å of the sum of two covalent radii, or 0.3 Å with H.", "binding": "Its O is bonded to 1 Sn of the surface. It donates 1 hydrogen bond.", "bonds_to_the_surface": {"adsorbate O (which had bonds to 1 C and 1 H) to surface Sn (which had bonds to 5 O)": {"ang": [2.15], "bond_index_ICOBI": [0.41]}}, "hydrogen_bonds_ang": [{"adsorbate O–H···O": 1.47}], "height_of_its_lowest_O_over_the_outermost_O_ang": 0.61, "its_most_changed_bonds_free_and_adsorbed_ang": {"O–H": [[0.961, 1.06]], "C–O": [[1.432, 1.468]]}, "angles_free_and_adsorbed_deg": {"at its bonded O": [[108.0], [110.7]]}, "largest_move_in_the_slab_but_for_H_ang": {"O": 0.27}, "shortest_distance_to_its_periodic_images_ang": 7.79}, "parts_of_the_energy_eV": {"straining_the_slab": 0.38, "straining_the_adsorbate": 0.32, "joining_the_two_in_those_shapes": -2.81}, "rVV10's_term_within_the_whole_eV": -0.4, "bader_charges_e": {"net_on_the_adsorbate's_atoms": 0.07, "at_its_closest_bonds_before_and_after": {"adsorbate O (which had bonds to 1 C and 1 H)": [-1.11, -1.2], "surface Sn (which had bonds to 5 O)": [2.53, 2.6]}}, "dipole_of_the_free_adsorbate_debye": 1.6, "shift_of_the_vacuum_level_on_adsorption_eV": -0.78, "other_relaxed_structures": [{"binding": "Its O is bonded to 1 Sn of the surface. It donates 1 hydrogen bond.", "closest_bonds": ["adsorbate O (which had bonds to 1 C and 1 H) to surface Sn (which had bonds to 5 O), 2.13 Å"], "energy_from_the_same_zero_eV": -2.08}], "structure": {"about": "In Å, from the slab's nearest atom, with z along the outward normal.", "cell_ang": [[11.709, 0.0, 0.0], [4.018, 10.997, 0.0], [0.0, 0.0, 34.0]], "adsorbate": ["C 2.21 -3.48 2.33", "C 1.01 -2.73 1.83", "C -0.21 -3.61 1.58", "O 1.42 -1.98 0.63", "H 2.56 -4.21 1.59", "H 3.03 -2.80 2.55", "H 1.95 -4.02 3.24", "H 0.72 -1.94 2.53", "H -1.03 -3.05 1.11", "H 0.08 -4.50 1.01", "H -0.58 -3.98 2.54", "H 0.80 -1.13 0.49"], "nearest_atoms_of_the_slab": ["O 0.00 0.00 0.00", "Sn 1.78 -2.53 -1.41", "O 3.73 -5.33 0.02", "O -2.70 -1.67 0.01", "O 1.19 -4.50 -1.25", "O 2.41 -0.56 -1.46", "O -0.30 -2.45 -1.51", "Sn -0.83 -4.40 -1.56", "Sn 1.21 1.11 -1.20", "Sn -1.45 -0.75 -1.22", "O 1.11 -7.14 0.03", "O 3.83 -2.64 -1.21", "O -1.43 -6.33 -1.21", "O -2.86 -4.29 -1.29", "Sn 2.40 -6.22 -1.16", "O -0.18 0.28 -2.59", "O 2.51 1.99 0.02", "Sn 5.03 -4.38 -1.14", "Sn -4.06 -2.57 -1.14"]}}, "orbital_levels_from_the_vacuum_eV": {"about": "A thin slab's edges differ from a thick crystal's, and may be those of either face. An empty level within 1.2 eV of the vacuum is left out.", "r²SCAN+rVV10": {"clean_slab_over_the_whole_zone": {"highest_filled": -7.83, "lowest_empty": -6.4}, "free_adsorbate": {"highest_filled": -6.49}, "with_the_adsorbate_on_the_mesh": {"highest_filled": -7.08, "lowest_empty": -5.59, "shares_of_those_on_the_adsorbate": [0.0, 0.01]}}, "HSE06": {"clean_slab_over_the_whole_zone": {"highest_filled": -8.64, "lowest_empty": -6.22}, "free_adsorbate": {"highest_filled": -7.42}, "with_the_adsorbate_on_the_mesh": {"highest_filled": -7.9, "lowest_empty": -5.42, "shares_of_those_on_the_adsorbate": [0.0, 0.01]}}}, "runs_below": "They are those on the slab with its adsorbate, and any that ran out of memory. The references' had like inputs, and are left out with their warnings. The first steps were stopped after six on purpose, which our DFT code can call a failure.", "run_times": ["relaxations with a learned potential, and not DFT (156 atoms): 39 s on one shared H100.", "search for poses with the learned potential PET-MAD-S 1.6.0 and D3 (156 atoms): 1,628 s on 16 vCPUs (AMD EPYC).", "r²SCAN+rVV10 first steps from several poses in our DFT code, 3 runs (156 atoms): 250 to 746 s each on 8 vCPUs (AMD EPYC, Intel Xeon).", "r²SCAN+rVV10 relaxation in our DFT code, 4 runs (156 atoms): 145 to 410 s each on 8 vCPUs (AMD EPYC, Intel Xeon).", "run in our DFT code that needed more memory, 3 runs: 121 to 926 s each on 8 vCPUs (AMD EPYC).", "r²SCAN+rVV10 single point in our DFT code, 2 runs (156 atoms): 166 to 458 s each on 16 vCPUs (AMD EPYC, Intel Xeon).", "rev-vdW-DF2 and RPBE single points in our DFT code (156 atoms): 88 s on 8 vCPUs (AMD EPYC).", "HSE06 single point in our DFT code (156 atoms): 539 s on 8 vCPUs (AMD EPYC).", "ωB97M-V single point in our DFT code (156 atoms): 1,468 s on 16 vCPUs (AMD EPYC)."]}